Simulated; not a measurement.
{"formula": "ZrCoCuAl", "space_group": "F-43m", "property": "Bader charges", "method": {"name": "r²SCAN, with Bader's analysis of the density", "program": "our DFT code", "known_error": "In our tests on over 100 crystals, our DFT code's and VASP's mean charges of an element differed by 0.01 e in the median, and by about 0.3 e at most, in perchlorates, where our DFT code's match a calculation with all the electrons."}, "notes": ["A Bader charge is not an oxidation state: in a salt it's usually smaller, and in an alloy it also counts how the atoms share the space.", "Our own script averages the atoms' charges, and gives any maximum of the density on a bond between two like atoms of a non-metal or metalloid to those atoms.", "Electrons between the atoms, as in an electride, count as an atom's unless the density has a maximum there.", "The remaining notes are on the crystal's structure and ground state.", "r²SCAN puts the magnetic metals Cr, Fe and Co too low in energy beside many of their compounds, so one that has been made can seem unstable, most of all where that element is among its competing phases.", "r²SCAN can give a metal moments that are too large, or that the real one lacks, and can choose the wrong order."], "caution": "The crystal's structure or ground state is in some doubt; see the notes after the results.", "values": {"mean_charges_e": {"Zr": 1.44, "Co": -1.3, "Cu": -1.13, "Al": 0.99}, "mean_basin_volumes_Å3": {"Zr": 13.4, "Co": 17.9, "Cu": 16.8, "Al": 10.5}}, "structure": {"cell": {"a": 6.166}, "sites": [["Zr", "4a", 0, 0, 0], ["Co", "4c", 0.25, 0.25, 0.25], ["Cu", "4d", 0.75, 0.75, 0.75], ["Al", "4b", 0.5, 0.5, 0.5]], "relaxed_in": "r²SCAN", "starting_structure": "a calculated one from the Open Quantum Materials Database"}, "ground_state": {"method": "r²SCAN", "program": "our DFT code", "energy_above_hull_meV_per_atom": 51, "magnetic_order": "antiferromagnetic"}, "notes_on_the_results": {"notes": ["The remaining notes are on the crystal's structure and ground state.", "In its magnetic order, a distortion strains the crystal by up to 0.4% and shifts atoms by up to 0.02 Å, which is averaged out in the structure that is given."]}, "run_times": {"this_property": ["Our DFT code, r²SCAN single point with Bader charges (8 atoms, 864 k-points, spin-polarised): 25 s on 16 vCPUs (AMD EPYC)."]}}